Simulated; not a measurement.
{"formula": "MgGa2V3O8", "space_group": "C2/m", "property": "Bader charges", "method": {"name": "r²SCAN+U (U = 1 eV on V), with Bader's analysis of the density", "program": "our DFT code", "known_error": "In our tests on over 100 crystals, our DFT code's and VASP's mean charges of an element differed by 0.01 e in the median, and by about 0.3 e at most, in perchlorates, where our DFT code's match a calculation with all the electrons."}, "notes": ["Sites are numbered by element in the order of the structure's list, and are given only where an element's atoms differ by 0.05 e or more.", "A Bader charge is not an oxidation state: in a salt it's usually smaller, and in an alloy it also counts how the atoms share the space.", "Our own script averages the atoms' charges, and gives any maximum of the density on a bond between two like atoms of a non-metal or metalloid to those atoms.", "Electrons between the atoms, as in an electride, count as an atom's unless the density has a maximum there.", "The remaining notes are on the crystal's structure and ground state.", "r²SCAN+U can choose the wrong magnetic order, or give one to a crystal that really has none."], "caution": "The crystal's structure or ground state is in some doubt; see the notes after the results.", "values": {"mean_charges_e": {"Mg": 1.75, "Ga": 1.93, "V": 1.81, "O": -1.38}, "charges_of_unlike_sites_e": {"V1": 1.93, "V2": 1.75, "O1": -1.4, "O2": -1.35, "O3": -1.39}, "mean_basin_volumes_Å3": {"Mg": 4.4, "Ga": 8.8, "V": 8.2, "O": 12.4}}, "structure": {"cell": {"a": 10.276, "b": 5.799, "c": 5.936, "beta": 124.58}, "sites": [["Mg", "2a", 0, 0, 0], ["Ga", "4i", 0.3736, 0, 0.1289], ["V", "2c", 0, 0, 0.5], ["V", "4f", 0.25, 0.25, 0.5], ["O", "4i", 0.2423, 0, 0.2501], ["O", "4i", 0.2465, 0, 0.7441], ["O", "8j", 0.0027, 0.2396, 0.2597]], "relaxed_in": "r²SCAN+U (U = 1 eV on V)", "starting_structure": "a guess, made by putting other elements into another crystal's structure, and relaxing or resizing it with learned potentials"}, "ground_state": {"method": "r²SCAN+U", "program": "our DFT code", "energy_above_hull_meV_per_atom": 1, "magnetic_order": "antiferromagnetic"}, "notes_on_the_results": {"notes": ["The remaining notes are on the crystal's structure and ground state.", "The crystal comes out as a metal with its U, which suits insulators: a U favours moments, and an order of charges or orbitals that would open a gap can be missed."]}, "run_times": {"this_property": ["Our DFT code, r²SCAN+U single point with Bader charges (28 atoms, 147 k-points, spin-polarised): 1.8 min on 16 vCPUs (AMD EPYC)."]}}